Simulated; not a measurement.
{"formula": "TlCl", "space_group": "Fm-3m", "property": "spin–orbit splittings at the band edges", "method": {"name": "r²SCAN with spin–orbit coupling", "program": "dft", "known_error": "In our tests on 11 semiconductors with no atom heavier than tellurium, r²SCAN's split-off energies were typically 5% under the measured ones (in Carrier and Wei, arXiv:cond-mat/0403409), while its gaps are usually too narrow, and its spin splittings have had only one test against measurement (Sakano et al., arXiv:1205.3005)."}, "notes": ["The bands, and so the gap, were made self-consistent with spin–orbit coupling, with no atom moved.", "The crystal has an inversion, which with time reversal keeps every level twofold, so no band's spins are split.", "The remaining notes are on the crystal's structure and ground state.", "A real form can lie above another if it is made at high pressure or temperature. DFT can also misrank two forms, as r²SCAN puts rutile above anatase, and hcp Co above bcc.", "Without spin–orbit coupling, the gap in r²SCAN+rVV10 of a halide of Tl or Pb is typically about 10% too narrow.", "With spin–orbit coupling a gap in r²SCAN+rVV10 is usually too narrow, so it needn't be nearer the real one than the gap without."], "structure": {"cell": {"a": 6.363}, "sites": [["Tl", "4a", 0, 0, 0], ["Cl", "4b", 0.5, 0.5, 0.5]], "relaxed_in": "r²SCAN+rVV10", "starting_structure": "a calculated one from the Materials Project"}, "values": {"r²SCAN_gap_without_the_coupling_eV": 2.59, "r²SCAN_gap_with_the_coupling_eV": 2.36, "valence_top_at": "L", "conduction_bottom_at": "L", "valence_spin_splitting_meV": 0, "valence_spin_splitting_coefficient_α_eV_Å": 0, "conduction_spin_splitting_meV": 0, "conduction_spin_splitting_coefficient_α_eV_Å": 0}, "measured": ["Measured on TlCl (Pm-3m): band gap 3.2 eV (single crystal, luminescence excitation spectra).", "Measured on TlCl (CsCl structure, Pm-3m): band gap 3.25 eV (4.2 K, indirect, X6+ to R6-).", "Measured on TlCl (cubic, Pm-3m): band gap 3.2 eV."], "ground_state": {"method": "r²SCAN+rVV10", "program": "dft", "energy_above_hull_meV_per_atom": 39, "magnetic_order": "none"}, "notes_on_the_results": {"notes": ["Without the coupling, neither edge is a threefold level that lies clear of the other bands, so no split-off energy is given.", "The remaining notes are on the crystal's structure and ground state.", "The crystal lies 39 meV per atom above another structure of this formula, a measured one (COD 9008794) in space group Pm-3m."]}, "run_times": {"this_property": ["r²SCAN single point, 2 runs (2 atoms): 4 s (5×5×5 k-mesh) and 4 s (9×9×9 k-mesh) on 4 vCPUs (AMD EPYC).", "r²SCAN single point with band energies, 2 runs (2 atoms, 5×5×5 k-mesh): 4 s (bands at 12 k-points) and 5 s (bands at 48 k-points) on 4 vCPUs (AMD EPYC).", "r²SCAN+SOC single point with band energies (2 atoms, 5×5×5 k-mesh, with a search for the band edges over many further k-points): 5 s on 4 vCPUs (AMD EPYC).", "Together these used 88 vCPU-seconds."]}}